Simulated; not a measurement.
{"formula": "C12H12Br2N4O3", "space_group": "P2_1", "property": "electric field gradients and quadrupole couplings", "method": {"name": "r²SCAN+rVV10", "program": "dft", "known_error": "In our tests on 74 crystals, 83 quadrupole couplings of various elements lay typically 10% from the measured ones, and within 25% four times in five, though small ones can be far off."}, "notes": ["The gradients are for atoms at rest. Vzz is the tensor's principal value of largest size. A coupling is the size of eQVzz/h, for the isotope's tabulated quadrupole moment Q (Stone, IAEA, INDC(NDS)-0833, 2021). A site's number counts its element's sites in the structure's order.", "Our tests had no ²H, and no ¹⁴N in a molecule. Where water or a CH₃, NH₃ or NH₄ group turns, a measured coupling is an average, and can be far smaller.", "The remaining notes are on the crystal's structure and ground state.", "In a crystal of molecules, the gap in r²SCAN+rVV10 was typically 35 to 45% narrower than by G₀W₀ in our tests."], "caution": "Some of these results are doubtful; see the notes after them.", "values": {"sites": {"C1": {"Vzz_1e21_V_per_m2": -1.01, "asymmetry": 0.92}, "C2": {"Vzz_1e21_V_per_m2": 3.17, "asymmetry": 0.44}, "C3": {"Vzz_1e21_V_per_m2": 2.56, "asymmetry": 0.47}, "C4": {"Vzz_1e21_V_per_m2": -2.31, "asymmetry": 0.96}, "C5": {"Vzz_1e21_V_per_m2": 2.81, "asymmetry": 0.3}, "C6": {"Vzz_1e21_V_per_m2": 2.43, "asymmetry": 0.43}, "C7": {"Vzz_1e21_V_per_m2": 3.43, "asymmetry": 0.24}, "C8": {"Vzz_1e21_V_per_m2": 3.02, "asymmetry": 0.42}, "C9": {"Vzz_1e21_V_per_m2": 2.04, "asymmetry": 0.74}, "C10": {"Vzz_1e21_V_per_m2": 2.57, "asymmetry": 0.37}, "C11": {"Vzz_1e21_V_per_m2": 1.73, "asymmetry": 0.47}, "C12": {"Vzz_1e21_V_per_m2": 2.57, "asymmetry": 0.25}, "H1": {"Vzz_1e21_V_per_m2": 2.76, "asymmetry": 0.03, "isotope": "2H", "quadrupole_coupling_size_MHz": 0.19, "highest_NQR_line_MHz": 0.144}, "H2": {"Vzz_1e21_V_per_m2": 2.91, "asymmetry": 0.21, "isotope": "2H", "quadrupole_coupling_size_MHz": 0.201, "highest_NQR_line_MHz": 0.161}, "H3": {"Vzz_1e21_V_per_m2": 2.52, "asymmetry": 0.2, "isotope": "2H", "quadrupole_coupling_size_MHz": 0.174, "highest_NQR_line_MHz": 0.14}, "H4": {"Vzz_1e21_V_per_m2": 2.64, "asymmetry": 0.05, "isotope": "2H", "quadrupole_coupling_size_MHz": 0.182, "highest_NQR_line_MHz": 0.139}, "H5": {"Vzz_1e21_V_per_m2": 2.71, "asymmetry": 0.09, "isotope": "2H", "quadrupole_coupling_size_MHz": 0.187, "highest_NQR_line_MHz": 0.145}, "H6": {"Vzz_1e21_V_per_m2": 2.71, "asymmetry": 0.04, "isotope": "2H", "quadrupole_coupling_size_MHz": 0.187, "highest_NQR_line_MHz": 0.142}, "H7": {"Vzz_1e21_V_per_m2": 2.67, "asymmetry": 0.08, "isotope": "2H", "quadrupole_coupling_size_MHz": 0.184, "highest_NQR_line_MHz": 0.142}, "H8": {"Vzz_1e21_V_per_m2": 2.56, "asymmetry": 0.04, "isotope": "2H", "quadrupole_coupling_size_MHz": 0.177, "highest_NQR_line_MHz": 0.135}, "H9": {"Vzz_1e21_V_per_m2": 2.58, "asymmetry": 0.05, "isotope": "2H", "quadrupole_coupling_size_MHz": 0.179, "highest_NQR_line_MHz": 0.136}, "H10": {"Vzz_1e21_V_per_m2": 2.64, "asymmetry": 0.07, "isotope": "2H", "quadrupole_coupling_size_MHz": 0.182, "highest_NQR_line_MHz": 0.14}, "H11": {"Vzz_1e21_V_per_m2": 2.98, "asymmetry": 0.05, "isotope": "2H", "quadrupole_coupling_size_MHz": 0.206, "highest_NQR_line_MHz": 0.157}, "H12": {"Vzz_1e21_V_per_m2": 3.63, "asymmetry": 0.16, "isotope": "2H", "quadrupole_coupling_size_MHz": 0.251, "highest_NQR_line_MHz": 0.198}, "O1": {"Vzz_1e21_V_per_m2": 15.7, "asymmetry": 0.79, "isotope": "17O", "quadrupole_coupling_size_MHz": 9.73, "highest_NQR_line_MHz": 2.66}, "O2": {"Vzz_1e21_V_per_m2": 11.6, "asymmetry": 1.0, "isotope": "17O", "quadrupole_coupling_size_MHz": 7.2, "highest_NQR_line_MHz": 1.91}, "O3": {"Vzz_1e21_V_per_m2": -14.1, "asymmetry": 0.43, "isotope": "17O", "quadrupole_coupling_size_MHz": 8.72, "highest_NQR_line_MHz": 2.53}, "N1": {"Vzz_1e21_V_per_m2": -7.98, "asymmetry": 0.39, "isotope": "14N", "quadrupole_coupling_size_MHz": 3.95, "highest_NQR_line_MHz": 3.35}, "N2": {"Vzz_1e21_V_per_m2": -6.37, "asymmetry": 0.14, "isotope": "14N", "quadrupole_coupling_size_MHz": 3.15, "highest_NQR_line_MHz": 2.47}, "N3": {"Vzz_1e21_V_per_m2": -9.58, "asymmetry": 0.06, "isotope": "14N", "quadrupole_coupling_size_MHz": 4.73, "highest_NQR_line_MHz": 3.62}, "N4": {"Vzz_1e21_V_per_m2": -9.63, "asymmetry": 0.15, "isotope": "14N", "quadrupole_coupling_size_MHz": 4.76, "highest_NQR_line_MHz": 3.75}, "Br1": {"Vzz_1e21_V_per_m2": 79.4, "asymmetry": 0.06, "Vzz_axis": "towards a neighbouring C", "isotope": "79Br", "quadrupole_coupling_size_MHz": 593, "highest_NQR_line_MHz": 296}, "Br2": {"Vzz_1e21_V_per_m2": 79.2, "asymmetry": 0.06, "Vzz_axis": "towards a neighbouring C", "isotope": "79Br", "quadrupole_coupling_size_MHz": 591, "highest_NQR_line_MHz": 296}}}, "structure": {"cell": {"a": 6.567, "b": 8.172, "c": 12.75, "beta": 98.44}, "sites": [["C", "2a", 0.0256, 0.0111, 0.243], ["C", "2a", 0.0458, 0.6714, 0.7105], ["C", "2a", 0.1097, 0.7823, 0.8065], ["C", "2a", 0.0951, 0.5, 0.8704], ["C", "2a", 0.1709, 0.2216, 0.4679], ["C", "2a", 0.2167, 0.6634, 0.8895], ["C", "2a", 0.222, 0.2062, 0.8684], ["C", "2a", 0.2563, 0.3791, 0.214], ["C", "2a", 0.2731, 0.3348, 0.3258], ["C", "2a", 0.3599, 0.2953, 0.5002], ["C", "2a", 0.4258, 0.3658, 0.4104], ["C", "2a", 0.4455, 0.4498, 0.8788], ["H", "2a", 0.0008, 0.4054, 0.7086], ["H", "2a", 0.0545, 0.3882, 0.0781], ["H", "2a", 0.1726, 0.939, 0.0842], ["H", "2a", 0.178, 0.6518, 0.6692], ["H", "2a", 0.1337, 0.1783, 0.7907], ["H", "2a", 0.1904, 1.018, 0.24], ["H", "2a", 0.1362, 0.1631, 0.9301], ["H", "2a", 0.2132, 0.8806, 0.7891], ["H", "2a", 0.2157, 0.7073, 0.9704], ["H", "2a", 0.3698, 0.1435, 0.8744], ["H", "2a", 0.4362, 0.9361, 0.5925], ["H", "2a", 0.4575, 0.1918, 0.1063], ["O", "2a", 0.0311, 0.9749, 0.0524], ["O", "2a", 0.3914, 0.8726, 0.1202], ["O", "2a", 0.4011, 0.4397, 0.1755], ["N", "2a", 0.0728, 0.3451, 0.1543], ["N", "2a", 0.1172, 0.2481, 0.3622], ["N", "2a", 0.2597, 0.3796, 0.8797], ["N", "2a", 0.4221, 0.6158, 0.8724], ["Br", "2a", -0.0048, 0.1185, 0.5485], ["Br", "2a", 0.4869, 0.3104, 0.6409]], "relaxed_in": "r²SCAN+rVV10", "starting_structure": "a measured one from the Crystallography Open Database"}, "ground_state": {"method": "r²SCAN+rVV10", "program": "dft", "energy_above_hull_meV_per_atom": 264, "magnetic_order": "none"}, "notes_on_the_results": {"notes": ["By Löwdin's projections, Br1's p orbital along the axis of Vzz holds 1.16 electrons, and the two across it 1.93 each on average; Br2's p orbital along the axis of Vzz holds 1.16 electrons, and the two across it 1.94 each on average. These counts move charge from anions to cations, so they compare only between sites with like neighbours, and to about 0.03 electron. In our tests such counts followed large changes of a gradient, but not always those of about 10%.", "Where the asymmetry is near 1, Vzz's sign and axis say little."]}, "run_times": {"this_property": ["r²SCAN+rVV10 single point with electric field gradients (66 atoms, 75 k-points): 66 s on 16 vCPUs (Intel Xeon).", "r²SCAN+rVV10 single point (66 atoms, 75 k-points): 73 s on 16 vCPUs (Intel Xeon).", "Together these used 37 vCPU-minutes."]}}